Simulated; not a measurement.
{"formula": "Y2Ru2Ga2C", "space_group": "C2/m", "property": "orbital make-up of the electronic states", "method": {"name": "r²SCAN, with Löwdin's projections of the states", "program": "our DFT code", "known_error": "In our tests on 61 crystals, our DFT code and VASP agreed within 0.05 eV on a centre and 1 point on a share nine times in ten, but another choice of orbitals often changes a share by 10 to 60% of itself, and typically moves a centre by 0.1 eV, or by 0.3 for an early metal's d and 0.7 for a metal's p."}, "notes": ["Our DFT code projects the states on free atoms' orbitals, made orthogonal by Löwdin's method, and our own script averages over energy, so counts and shares are approximate.", "A shell's centre is the mean energy of the middle 80% of its filled states, over all its element's atoms, and its marks are the means around their 10% and 90% points. Its count includes its share of the bonds, so a formally empty shell has one too.", "Energies are from the Fermi level, and states are counted down to −12 eV, or −17 for Y 4d, Ga 4s, Ga 4p and C 2p. A shell may have gaps between its marks, so its centre is a mean and needn't be a level. Weight in a distant band can pull a mark far out, and the centre too.", "Densities of states are of both spins, and are converged to about 5%, except beside narrow peaks and in dips. Those at the Fermi level are averaged over about 0.1 eV, so beside a steep edge they take in its tail.", "The rest of the states lies in shells that aren't named, such as most elements' outer s, or in no orbital, as between the atoms. Most metals' empty p shells aren't projected on, so their neighbours' counts and shares take in part of that weight.", "The d shell of Y is wide enough to take in part of the neighbours' states, so its weight in the filled states and at the Fermi level can be too high."], "structure": {"cell": {"a": 11.037, "b": 4.07, "c": 7.029, "beta": 128.22}, "sites": [["Y", "4i", 0.4383, 0, 0.7091], ["Ru", "4i", 0.1983, 0, 0.0937], ["Ga", "4i", 0.1514, 0, 0.6949], ["C", "2a", 0, 0, 0]], "relaxed_in": "r²SCAN", "starting_structure": "a calculated one from the Alexandria database"}, "values": {"filled_shells": {"Y 4d": {"electrons_per_atom": 1.9, "centre_eV": -2.48, "lower_mark_eV": null, "upper_mark_eV": -0.4}, "Ru 4d": {"electrons_per_atom": 7.3, "centre_eV": -2.67, "lower_mark_eV": -5.3, "upper_mark_eV": -0.8}, "Ga 4s": {"electrons_per_atom": 1.1, "centre_eV": -6.79, "lower_mark_eV": -8.1, "upper_mark_eV": -3.2}, "Ga 4p": {"electrons_per_atom": 2.3, "centre_eV": -2.45, "lower_mark_eV": -5.3, "upper_mark_eV": -0.7}, "C 2p": {"electrons_per_atom": 3.0, "centre_eV": -4.46, "lower_mark_eV": -5.2, "upper_mark_eV": -1.6}}, "states_at_the_fermi_level_per_eV_per_atom": 0.38, "mean_states_per_eV_per_atom_in_ranges_from_the_fermi_level": {"−1.5 to 0 eV": 0.66, "−0.3 to 0 eV": 0.44, "0 to 0.3 eV": 0.39, "0 to 1.5 eV": 0.44}, "shares_at_the_fermi_level_percent": {"Ru 4d": 35, "Y 4d": 34, "Ga 4p": 17, "C 2p": 5, "Ga 4s": 2, "the rest": 6}, "states_at_the_fermi_level_per_eV_per_atom_of_its_element": {"Y 4d": 0.46, "Ru 4d": 0.46, "Ga 4s": 0.029, "Ga 4p": 0.23, "C 2p": 0.14}}, "ground_state": {"method": "r²SCAN", "program": "our DFT code", "energy_above_hull_meV_per_atom": 0, "magnetic_order": "none"}, "notes_on_the_results": {"notes": ["Part of Y 4d lies far down, among the s bands, which pull its lower mark down to −7.3 eV, so that isn't given as a value.", "Within 1.5 eV of the Fermi level the density of states, per eV and atom and averaged over about 0.1 eV, is highest (0.96) at −1.45 eV. Within 1.5 eV of the Fermi level it is lowest (0.37) at +0.10 eV."]}, "run_times": {"this_property": ["Our DFT code, r²SCAN single point with density of states (7 atoms, 10×10×10 k-mesh, 19×19×19 k-mesh for the density of states): 52 s on 16 vCPUs (AMD EPYC)."]}}